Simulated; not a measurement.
{"material": "amorphous SiO₂/largely crystalline HfO₂ with an oxide layer of 75% Dy and 25% La", "family": "dipole layers between amorphous silica and largely crystalline hafnia", "design": {"dopant": "La", "codopant": "Dy", "share": 75}, "added_cations_1e14_per_cm2": {"Dy": 5.44, "La": 1.81}, "method": "Learned potentials made this structure. NEP89 quenched the two films, and PET-MAD relaxed them, and then, with every mass set to 25 u, melted the middle of the stack at 5000 K, held it at 3200 K for 4.5 ps, cooled it to 1400 K in 9 ps and then to 100 K, and relaxed it. r²SCAN in our DFT code at 500 eV (PAW, Γ point, dipole correction) then relaxed it for up to 12 steps, towards 0.12 eV/Å. Atoms tagged 0 stayed where the potentials put them, and those tagged 2 moved as one body. The undoped stacks' and crystalline oxides' values were calculated beforehand in our DFT code, with the same PAW files. A threshold shift is the vacuum step of a blank, which is the same stack with a layer of HfO₂, less this stack's. The learned potential is poor for open 4f shells, so it melted Y in place of Dy, and only the DFT relaxation tells the two apart. There Dy is trivalent, with its 4f electrons held in the core, so their levels are left out of the gap.", "check_against_measurements": "This method missed its check: for six elements, differences between mean shifts were 0.32 V off, where 0.25 was allowed and predicting no change gives 0.44. That supports a large change's direction, and not its size. The other quantities are unchecked. Measured with Dy alone, in other stacks: about −0.25 V from a 1 nm cap, of which an unknown share reached the interface (Van Elshocht et al., Journal of Vacuum Science and Technology B 27, 209, 2009).", "limits": "There is no silicon channel, gate metal or fixed charge, and the layer was put at the interface by hand. The potentials have no explicit long-range electrostatics. PET-MAD's energies favour large dipoles more than r²SCAN's do, so it probably exaggerates differences between layers. The slab's free faces can set its gap. The melt's height is fixed by an assumed volume for each oxide, which the added thickness mostly repeats.", "note": "This is one small glass. Its step scatters from glass to glass by 0.6 to 1.2 V, depending on the layer, so only the mean of many is a prediction. A state's shares are as our DFT code divides it among the atoms, and another division would give other shares.", "caution": "Some of these results are doubtful; see the notes after them.", "zero_of_the_shifts": "The blank only adds HfO₂ to HfO₂, which should shift nothing, yet its vacuum step lies 0.26 ± 0.05 V from that of the stack with no layer, for an unknown cause. So the zero of these shifts is unsure by about that much, and those from the blank were mostly more negative than the measured ones.", "threshold_shift_of_all_cells_V": {"mean": -0.403, "standard_error": 0.076, "cells": 128, "mean_from_the_stack_with_no_layer": -0.138}, "r2SCAN": {"vacuum_step_hafnia_less_silica_eV": 0.31, "slab_gap_eV": 4.308, "highest_filled_state_shares": {"Si": 0.0, "O": 0.96, "Hf": 0.04, "Dy": 0.0, "La": 0.0}, "lowest_empty_state_shares": {"Si": 0.01, "O": 0.39, "Hf": 0.49, "Dy": 0.03, "La": 0.09}, "threshold_shift_V": -0.707, "largest_force_left_eV_per_angstrom": 0.116, "dopants": {"Dy": {"effective_coordination_number": 5.69, "oxygen_bond_angstrom": 2.285, "share_of_its_oxygens_on_Si": 0.47, "share_of_its_oxygens_on_Hf": 0.67}, "La": {"effective_coordination_number": 5.38, "oxygen_bond_angstrom": 2.439, "share_of_its_oxygens_on_Si": 0.6, "share_of_its_oxygens_on_Hf": 0.4}}, "Si_O_Si_bridges": 39, "oxygens_on_one_Si": 18, "O_O_bonds": 0}, "structure_from_the_learned_potentials": {"cell_angstrom": [10.5, 10.5, 30.0], "elements": "Si O O Si Si Si Si O O Si Si O Si O O O O O O Si O O Si O O O O Si O Si O Si O O O O O O Si O O O Si O Si O Si Si O Si O Si Si O O Si O O O O O O O Si O Si O O O O O O O O O O Hf O O O O O O Hf Hf O Hf Hf Hf Hf O Hf O O Hf Hf Hf O O O O O O Hf Hf O O O O O O O Hf O O Hf O O O O O Hf O Hf O O O O O O O Hf O Hf O Hf Hf O O O Hf O Hf Hf O O Dy O O Dy O Dy O Dy Dy O O O O La O O Dy La", "tags": "11100111110010101000110110011010100010101011100001110010100110110111010111121121121111111211121121112122112111212211122121112212122112112111221111111111111111111111", "positions_angstrom": [[1.491, 1.363, 17.211], [4.963, 5.245, 10.085], [1.572, 1.463, 11.21], [3.596, 3.694, 6.445], [5.059, 10.08, 8.265], [7.938, 9.21, 15.257], [2.201, 6.817, 11.774], [9.575, 1.8, 11.521], [8.416, 3.6, 13.066], [9.897, 9.23, 13.317], [6.963, 6.134, 8.032], [6.933, 4.547, 8.323], [0.117, 0.705, 11.039], [4.485, 0.013, 5.054], [6.882, 5.994, 11.868], [4.47, 0.942, 7.568], [5.111, 7.672, 11.156], [0.477, 1.61, 7.712], [4.698, 9.013, 7.117], [1.615, 8.083, 6.904], [3.396, 3.896, 15.396], [10.261, 5.783, 9.216], [4.222, 6.594, 6.398], [0.832, 6.514, 12.565], [7.001, 1.636, 11.895], [10.227, 4.294, 7.054], [6.672, 10.283, 8.431], [4.052, 8.921, 11.076], [0.773, 4.043, 11.302], [5.058, 1.201, 6.051], [8.082, 3.654, 10.506], [3.952, 9.093, 5.653], [10.22, 0.105, 9.59], [4.401, 7.62, 5.117], [2.312, 8.982, 5.694], [0.42, 6.954, 6.831], [9.035, 7.999, 12.793], [8.428, 6.353, 7.33], [4.472, 3.774, 9.561], [5.656, 6.439, 7.14], [0.122, 10.015, 12.099], [4.059, 3.789, 7.992], [2.047, 2.989, 11.521], [3.349, 3.251, 10.597], [7.2, 3.249, 9.215], [4.502, 2.638, 5.601], [7.608, 0.792, 7.532], [0.862, 3.185, 7.529], [8.03, 2.126, 8.404], [5.982, 6.394, 10.617], [3.32, 6.426, 12.901], [0.975, 4.969, 9.951], [9.959, 5.845, 7.57], [2.048, 3.235, 6.429], [8.824, 10.138, 14.206], [10.395, 0.1, 7.966], [6.88, 6.972, 9.395], [1.39, 3.783, 8.956], [3.802, 5.15, 5.796], [4.369, 9.734, 9.699], [4.297, 9.72, 12.464], [8.996, 0.065, 7.103], [7.518, 5.766, 14.415], [3.819, 3.083, 14.058], [0.916, 9.347, 7.704], [8.236, 2.624, 11.775], [5.726, 2.74, 9.657], [2.546, 8.327, 11.198], [6.688, 1.162, 6.216], [2.161, 5.981, 10.351], [2.917, 7.122, 7.312], [6.57, 8.984, 14.407], [3.78, 0.014, 20.839], [1.255, 3.715, 20.338], [4.656, 6.526, 15.85], [6.678, 0.248, 24.946], [4.237, 1.559, 19.184], [1.184, 2.885, 17.569], [8.608, 6.024, 23.306], [0.734, 6.334, 19.904], [2.52, 0.715, 18.381], [9.872, 3.984, 22.564], [3.953, 5.477, 20.535], [7.99, 3.527, 18.814], [8.676, 5.786, 16.188], [6.208, 4.432, 19.184], [2.108, 9.7, 19.833], [5.951, 6.263, 19.993], [0.071, 2.348, 21.371], [5.206, 5.824, 23.815], [9.041, 7.493, 21.201], [5.496, 2.344, 22.043], [9.355, 8.876, 18.048], [3.518, 9.416, 23.774], [6.287, 10.061, 20.247], [10.269, 5.838, 21.877], [7.544, 7.602, 22.599], [7.672, 10.088, 16.595], [10.309, 6.473, 17.45], [6.08, 1.706, 20.171], [6.59, 4.826, 24.789], [9.257, 4.173, 17.417], [0.31, 7.525, 23.07], [5.438, 9.867, 23.755], [2.724, 6.623, 19.522], [6.295, 8.192, 20.953], [7.352, 2.691, 22.856], [6.261, 5.961, 22.043], [4.135, 1.49, 14.001], [2.805, 8.046, 21.063], [1.93, 2.487, 22.69], [0.299, 8.97, 20.14], [2.682, 0.559, 22.518], [6.004, 7.895, 23.926], [2.388, 8.383, 18.278], [9.388, 7.299, 19.179], [5.215, 10.28, 18.532], [6.323, 0.28, 22.138], [4.564, 4.111, 22.792], [7.549, 1.8, 17.839], [3.451, 6.556, 24.317], [2.811, 4.068, 21.763], [6.876, 4.382, 16.392], [3.957, 8.113, 16.858], [8.486, 9.282, 23.217], [9.83, 0.816, 22.661], [0.2, 0.37, 17.414], [8.843, 2.411, 24.895], [10.062, 5.398, 14.849], [1.779, 5.65, 22.283], [4.398, 1.302, 23.342], [6.928, 3.701, 14.472], [9.37, 2.138, 19.699], [8.12, 0.94, 23.776], [2.012, 0.975, 15.753], [10.136, 9.315, 22.018], [8.244, 4.067, 23.99], [8.198, 10.119, 20.02], [1.292, 0.788, 20.853], [3.888, 2.701, 20.743], [2.401, 7.683, 23.073], [1.397, 9.614, 22.822], [8.882, 0.366, 18.307], [0.526, 4.548, 18.546], [4.404, 9.718, 15.796], [6.735, 1.772, 14.825], [4.687, 4.697, 17.219], [4.639, 6.95, 18.531], [5.175, 3.923, 13.59], [2.738, 10.114, 14.348], [9.256, 4.907, 19.918], [5.856, 0.868, 16.589], [8.752, 7.862, 15.684], [0.378, 8.598, 16.54], [6.031, 0.415, 13.25], [0.641, 9.069, 14.358], [2.409, 5.323, 17.962], [4.664, 2.498, 17.542], [2.504, 3.306, 13.058], [5.57, 6.934, 13.685], [2.365, 7.882, 15.698], [7.53, 6.748, 18.743], [9.113, 5.892, 12.79], [1.895, 5.693, 14.744]]}, "structure_after_r2SCAN": {"cell_angstrom": [10.5, 10.5, 30.0], "elements": "Si O O Si Si Si Si O O Si Si O Si O O O O O O Si O O Si O O O O Si O Si O Si O O O O O O Si O O O Si O Si O Si Si O Si O Si Si O O Si O O O O O O O Si O Si O O O O O O O O O O Hf O O O O O O Hf Hf O Hf Hf Hf Hf O Hf O O Hf Hf Hf O O O O O O Hf Hf O O O O O O O Hf O O Hf O O O O O Hf O Hf O O O O O O O Hf O Hf O Hf Hf O O O Hf O Hf Hf O O Dy O O Dy O Dy O Dy Dy O O O O La O O Dy La", "tags": "11100111110010101000110110011010100010101011100001110010100110110111010111121121121111111211121121112122112111212211122121112212122112112111221111111111111111111111", "positions_angstrom": [[1.128, 1.28, 17.233], [4.916, 5.252, 10.067], [1.52, 1.436, 11.147], [3.596, 3.694, 6.445], [5.059, 10.08, 8.265], [7.718, 9.254, 15.225], [2.071, 6.851, 11.746], [9.532, 1.825, 11.525], [8.29, 3.587, 13.103], [9.747, 9.237, 13.322], [6.963, 6.134, 8.032], [6.933, 4.547, 8.323], [0.05, 0.703, 11.044], [4.485, 0.013, 5.054], [6.77, 6.021, 11.886], [4.47, 0.942, 7.568], [4.999, 7.686, 11.146], [0.477, 1.61, 7.712], [4.698, 9.013, 7.117], [1.615, 8.083, 6.904], [3.178, 3.908, 15.394], [10.251, 5.781, 9.207], [4.222, 6.594, 6.398], [0.672, 6.515, 12.465], [6.949, 1.604, 11.883], [10.227, 4.294, 7.054], [6.672, 10.283, 8.431], [3.939, 8.938, 11.054], [0.743, 4.015, 11.275], [5.058, 1.201, 6.051], [8.041, 3.655, 10.531], [3.952, 9.093, 5.653], [10.184, 0.094, 9.586], [4.401, 7.62, 5.117], [2.312, 8.982, 5.694], [0.42, 6.954, 6.831], [8.869, 8.042, 12.74], [8.428, 6.353, 7.33], [4.452, 3.77, 9.566], [5.656, 6.439, 7.14], [0.031, 10.044, 12.142], [4.059, 3.789, 7.992], [2.002, 2.953, 11.483], [3.334, 3.224, 10.597], [7.19, 3.25, 9.222], [4.502, 2.638, 5.601], [7.608, 0.792, 7.532], [0.862, 3.185, 7.529], [8.03, 2.126, 8.404], [5.903, 6.423, 10.616], [3.158, 6.522, 12.927], [0.952, 4.962, 9.954], [9.959, 5.845, 7.57], [2.048, 3.235, 6.429], [8.701, 10.156, 14.24], [10.395, 0.1, 7.966], [6.834, 6.972, 9.398], [1.39, 3.783, 8.956], [3.802, 5.15, 5.796], [4.326, 9.737, 9.677], [4.117, 9.766, 12.431], [8.996, 0.065, 7.103], [7.332, 5.742, 14.419], [3.65, 3.052, 14.107], [0.916, 9.347, 7.704], [8.172, 2.615, 11.804], [5.711, 2.74, 9.641], [2.426, 8.345, 11.128], [6.688, 1.162, 6.216], [2.141, 5.967, 10.354], [2.917, 7.122, 7.312], [6.398, 9.042, 14.292], [3.341, -0.098, 20.86], [0.805, 3.615, 20.364], [4.391, 6.539, 15.888], [6.21, 0.14, 24.976], [3.831, 1.49, 19.184], [0.845, 2.813, 17.563], [8.14, 5.917, 23.335], [0.327, 6.248, 19.924], [2.096, 0.633, 18.439], [9.404, 3.876, 22.594], [3.519, 5.361, 20.539], [7.619, 3.505, 18.74], [8.469, 5.803, 16.175], [5.829, 4.377, 19.156], [1.674, 9.606, 19.881], [5.547, 6.178, 20.035], [-0.382, 2.241, 21.404], [4.738, 5.717, 23.845], [8.584, 7.387, 21.232], [5.025, 2.239, 22.077], [8.982, 8.844, 18.044], [3.05, 9.308, 23.803], [5.834, 9.965, 20.268], [9.806, 5.726, 21.906], [7.076, 7.495, 22.629], [7.342, 10.092, 16.559], [9.964, 6.491, 17.477], [5.624, 1.598, 20.205], [6.122, 4.718, 24.819], [8.951, 4.148, 17.37], [-0.158, 7.418, 23.099], [4.97, 9.759, 23.785], [2.316, 6.542, 19.538], [5.831, 8.106, 21.001], [6.884, 2.583, 22.886], [5.805, 5.843, 22.065], [3.967, 1.455, 14.19], [2.355, 7.938, 21.097], [1.462, 2.38, 22.72], [-0.152, 8.88, 20.182], [2.214, 0.452, 22.548], [5.536, 7.787, 23.955], [2.013, 8.33, 18.31], [9.013, 7.293, 19.208], [4.812, 10.205, 18.505], [5.855, 0.172, 22.168], [4.096, 4.004, 22.822], [7.137, 1.762, 17.839], [2.983, 6.448, 24.347], [2.353, 3.961, 21.794], [6.578, 4.369, 16.403], [3.679, 8.096, 16.94], [8.018, 9.174, 23.246], [9.362, 0.708, 22.69], [-0.207, 0.339, 17.394], [8.375, 2.304, 24.925], [9.897, 5.488, 14.843], [1.311, 5.543, 22.313], [3.93, 1.194, 23.372], [6.774, 3.655, 14.512], [8.958, 2.062, 19.675], [7.652, 0.833, 23.806], [1.726, 0.829, 15.817], [9.668, 9.195, 22.068], [7.776, 3.96, 24.02], [7.736, 10.026, 20.007], [0.836, 0.689, 20.886], [3.414, 2.58, 20.768], [1.933, 7.576, 23.103], [0.929, 9.507, 22.851], [8.474, 0.321, 18.327], [0.17, 4.461, 18.563], [4.192, 9.615, 15.785], [6.551, 1.747, 14.845], [4.395, 4.66, 17.256], [4.253, 6.878, 18.585], [5.024, 3.854, 13.63], [2.529, 10.021, 14.396], [8.848, 4.806, 19.904], [5.488, 0.854, 16.555], [8.494, 7.888, 15.659], [0.084, 8.609, 16.583], [5.844, 0.461, 13.22], [0.46, 8.971, 14.364], [2.025, 5.265, 17.954], [4.278, 2.45, 17.559], [2.413, 3.228, 13.032], [5.415, 6.943, 13.74], [2.113, 7.885, 15.763], [7.137, 6.735, 18.828], [8.954, 5.926, 12.802], [1.729, 5.755, 14.76]]}, "notes_on_the_results": {"known_limit": "Where our DFT code holds a lanthanide's 4f shell in the core, it uses pslibrary's PAW files with an added f projector. That projector was set by agreement with VASP, so a repeat in VASP isn't wholly independent. "}, "run_times": ["melt and quench of 2 cells with the learned potential PET-MAD, 64 runs (164 atoms): 2,496 to 7,906 s each on 4 vCPUs (AMD EPYC, Intel Xeon).", "r²SCAN relaxation in our DFT code, 128 runs (164 atoms): 144 to 1,318 s each on 16 vCPUs (AMD EPYC, Intel Xeon).", "HSE06 single point in our DFT code, 4 runs (164 atoms): 440 to 667 s each on 16 vCPUs (AMD EPYC)."]}